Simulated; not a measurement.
{"formula": "TiCuAu", "space_group": "I4mm", "property": "Mössbauer parameters", "of": {"nucleus": "197Au"}, "method": {"name": "r²SCAN", "program": "dft", "known_error": "Those of linear gold(I) were 11 to 38% too small, and those of square-planar gold(III) up to 1.9 mm/s off, most of all where the measured one is near zero. These runs use the DFT code's usual PAW data, as the ground state did."}, "notes": ["The hyperfine field rests on the calculated magnetic order, leaves out its orbital and dipolar parts, which can be as large, and isn't given as a value. It has hardly been tested at this nucleus, and may be several times off.", "Spin–orbit coupling is left out, which can move the gradients at and beside Au. In our tests it moved some heavy elements' by next to nothing, and Bi's in Bi₂Se₃ by over half.", "The gradients are those of the magnetic state, whose order, uneven filling of the orbitals or slight distortion can give a site a gradient or an asymmetry that the structure's symmetry forbids.", "The line was fitted to shifts from −1.47 to +2.45 mm/s, so one outside that range may be further off.", "The remaining notes are on the crystal's structure and ground state.", "r²SCAN can give a metal moments that are too large, or that the real one lacks, and can choose the wrong order."], "structure": {"cell": {"a": 3.29, "c": 8.341}, "sites": [["Ti", "2a", 0, 0, 0], ["Cu", "2a", 0, 0, 0.3389], ["Au", "2a", 0, 0, 0.6751]], "relaxed_in": "r²SCAN", "starting_structure": "a calculated one from the Alexandria database"}, "values": {"sites": {"Au": {"isomer_shift_mm_per_s": null, "quadrupole_splitting_mm_per_s": -1.11, "Vzz_1e21_V_per_m2": -10.4, "asymmetry": 0, "Vzz_axis": "along c (along its bonds to Cu and Ti)", "contact_hyperfine_field_T": null}}}, "ground_state": {"method": "r²SCAN", "program": "dft", "energy_above_hull_meV_per_atom": 0, "magnetic_order": "antiferromagnetic"}, "notes_on_the_results": {"notes": ["The parameters are for atoms at rest. Velocities are for the γ ray of 77.3 keV. The splitting has the sign of eQVzz, for the ground level's tabulated quadrupole moment Q of +547 mb (Stone, IAEA, INDC(NDS)-0833, 2021).", "At Au the isomer shift comes out as +4.76 mm/s.", "At Au the calculation gives a contact hyperfine field of size 17.3 T.", "By Löwdin's projections in the DFT code, Au's d orbitals hold 9.58 electrons, and dxy + dx²−y² − (dxz + dyz)/2 − dz² is +0.07, with z along the axis of Vzz. These counts move charge from anions to cations, so they compare only between sites with like neighbours, and to about 0.03 electron. A positive imbalance makes Vzz more positive, but uneven p orbitals, which aren't counted, often outweigh it.", "The isomer shift is against a source in Pt, from the density at the nucleus by a straight line that is fitted to the measured shifts of 12 sites. It misses those by nearly a fifth of their range, so the shift isn't given as a value."]}, "run_times": {"this_property": ["r²SCAN single point with electric field gradients (6 atoms, 4,332 k-points, spin-polarised): 3.8 min on 4 vCPUs (Intel Xeon).", "r²SCAN single point with electric field gradients on a coarser k-mesh as a check (6 atoms, 1,960 k-points, spin-polarised): 2.0 min on 4 vCPUs (Intel Xeon).", "r²SCAN single point (6 atoms, 2,304 k-points, spin-polarised): 24 s on 16 vCPUs (AMD EPYC).", "Together these used 29 vCPU-minutes."]}}